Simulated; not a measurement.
{"formula": "Cs2Li2GeO4", "space_group": "P-1", "property": "large polarons", "method": {"name": "r²SCAN, by Fröhlich's model and Feynman's solution of it, from the band masses, the Born charges and the vibrations at Γ", "program": "dft", "known_error": "In our tests on six simple semiconductors and halides, the electrons' coupling lay within 20% of the value that follows from measurements in five (listed by Devreese, arXiv:cond-mat/0004497) and was half of it in CuCl (whose measured phonon we took from memory), and holes, edges of d or f bands and compounds of Pb, Bi or Po weren't tested."}, "notes": ["Masses are in electron masses, at the polar phonons' energy from each band edge, and α is the Fröhlich coupling. The model leaves out short-range forces, which can trap a carrier whatever its α.", "Here k is in the reciprocal vectors of the cell that is given.", "The remaining notes are on the crystal's structure and ground state.", "The gap in r²SCAN is typically 20 to 30% too narrow, by our tests."], "caution": "Some of these results are doubtful; see the notes after them.", "values": {"electron_frohlich_coupling": 3.11, "electron_polaron_binding_meV": 118, "electron_polaron_mass_m_e": 0.82, "hole_frohlich_coupling": 10.6, "hole_polaron_binding_meV": null, "hole_polaron_mass_m_e": null, "mean_longitudinal_polar_phonon_meV": 36}, "structure": {"cell": {"a": 5.678, "b": 5.825, "c": 9.434, "alpha": 84.25, "beta": 76.22, "gamma": 86.99}, "sites": [["Cs", "2i", 0.0174, 0.1487, 0.2875], ["Cs", "2i", 0.2859, 0.7306, 0.016], ["Li", "2i", 0.1946, 0.5866, 0.4215], ["Li", "2i", 0.4322, 0.1835, 0.4397], ["Ge", "2i", 0.3615, 0.3182, 0.7054], ["O", "2i", 0.1426, 0.3599, 0.5958], ["O", "2i", 0.2353, 0.2006, 0.8826], ["O", "2i", 0.4063, 0.8608, 0.3988], ["O", "2i", 0.4811, 0.4291, 0.2902]], "relaxed_in": "r²SCAN", "starting_structure": "a measured one from the Crystallography Open Database"}, "ground_state": {"method": "r²SCAN", "program": "dft", "energy_above_hull_meV_per_atom": 0, "magnetic_order": "none"}, "notes_on_the_results": {"notes": ["ε∞ is 2.97 and ε₀ is 9.18, and 1/ε∞ − 1/ε₀, as a mean over directions, is 0.226. The longitudinal polar modes that screen most lie between 14 and 93 meV. One mean stands for them only roughly.", "Electrons, at Γ: the conductivity mass is 0.43, and α uses ⟨√m⟩² = 0.43. Summed over the polar modes, α is 3.11, and with a mean phonon of 36 meV the length √(ħ/2mω) is 15.7 Å. The polaron is bound by 118 meV, and its mass is 0.82.", "Holes, at the zone-boundary point k = (0, 0.5, 0.5): the conductivity mass is 4.2, and α uses ⟨√m⟩² = 5.0. Summed over the polar modes, α is 10.60, and with a mean phonon of 36 meV the length √(ħ/2mω) is 4.6 Å. The polaron is bound by 539 meV, and its mass is 2300. With the band's anisotropy, the coupling is taken to add to the polaron's mass as α = 13.74 would in a round band. By direction and band, the masses run from about 2.3 to 22 or more, so one mass stands for them only roughly. The polaron's binding and mass count as no value, since so strongly coupled a carrier may well trap itself and hop, which a large polaron's model doesn't describe."]}, "run_times": {"this_property": ["r²SCAN DFPT Γ-point phonons, permittivity and Born charges with their ground state (18 atoms, 32 k-points, further k-points of its own for the field's response): 44 s on 16 vCPUs (AMD EPYC).", "r²SCAN single point with band energies, 2 runs (18 atoms, 32 k-points, bands at 189 k-points): 13 to 16 s each on 16 vCPUs (AMD EPYC).", "Together these used 19 vCPU-minutes."]}}